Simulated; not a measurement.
{"formula": "Sr12Ti8O27", "space_group": "P-1", "property": "relaxed structure and formation energy", "method": {"name": "r²SCAN+U (U = 1.4 eV on Ti)", "program": "dft", "known_error": "On oxides and halides with a U in our tests, it missed measured formation enthalpies by 0.03 eV per atom and volumes by 1% on average. Its competing phases and elements may have used any of our builds. Put on one zero, their energies agreed within 0.13 meV per atom in nine of ten, but about one magnetic run in fifty ended in another state."}, "notes": ["A learned potential took the relaxation's first steps, and DFT finished it. No distortion of lower symmetry was looked for, except any that an order of spins or orbitals brings, so the crystal may be unstable against one.", "The hull is built from a list of measured and predicted phases of these elements, in the same method. Most of those were relaxed by a learned potential and then loosely by DFT, which in a few left the potential's cell as it was.", "The energies of the metals with a U, and of O₂, F₂ and Cl₂, each have a shift that is fitted to measured formation enthalpies.", "A label such as Sr1 counts that element's sites, in the structure's order.", "The formation energy is relative to fcc Sr (ferromagnetic in r²SCAN, unlike the real metal; the moments lower that metal by about 8 meV per Sr atom), Ti's fitted energy and O₂'s fitted energy.", "Our list of phases has no other structure of this formula, so none was compared.", "In our tests on six oxides and oxyhalides of Ti or V with one d electron, the gap in r²SCAN with a U was 0.1 to 0.7 eV too narrow in three, but about 0.8 too wide in the three whose measured gaps are only 0.1 to 0.2 eV.", "r²SCAN+U can choose the wrong magnetic order, or give one to a crystal that really has none.", "A U can give moments to a compound with one d electron that really has none, as it does the metal SrVO₃, and VO₂, whose ions really pair."], "caution": "Some of these results are doubtful; see the notes after them.", "structure": {"cell": {"a": 7.874, "b": 8.79, "c": 10.513, "alpha": 94.76, "beta": 100.78, "gamma": 116.6}, "sites": [["Sr", "2i", 0.022, 0.3489, 0.3673], ["Sr", "2i", 0.1119, 0.7424, 0.9993], ["Sr", "2i", 0.2335, 0.163, 0.6321], ["Sr", "2i", 0.2522, 0.8357, 0.3612], ["Sr", "2i", 0.369, 0.2565, 0.9998], ["Sr", "2i", 0.4926, 0.6558, 0.6335], ["Ti", "2i", 0.0712, 0.0484, 0.1927], ["Ti", "2i", 0.1792, 0.4531, 0.8062], ["Ti", "2i", 0.3237, 0.5491, 0.1941], ["Ti", "2i", 0.4175, 0.9453, 0.7826], ["O", "1a", 0, 0, 0], ["O", "2i", 0.0567, 0.209, 0.8056], ["O", "2i", 0.072, 0.5481, 0.1933], ["O", "2i", 0.113, 0.4153, 0.6124], ["O", "2i", 0.1426, 0.0978, 0.3877], ["O", "2i", 0.1951, 0.955, 0.8203], ["O", "2i", 0.201, 0.3058, 0.1942], ["O", "2i", 0.2483, 0.4981, 0.0001], ["O", "2i", 0.3121, 0.7127, 0.8199], ["O", "2i", 0.3299, 0.0454, 0.1834], ["O", "2i", 0.348, 0.8999, 0.6042], ["O", "2i", 0.4017, 0.6068, 0.388], ["O", "2i", 0.4286, 0.4525, 0.8083], ["O", "2i", 0.4462, 0.8028, 0.1815]], "relaxed_in": "r²SCAN+U (U = 1.4 eV on Ti)", "before_relaxation": {"source": "a guess, made by putting other elements into another crystal's structure, and relaxing or resizing it with learned potentials", "space_group": "P-1", "cell": {"a": 7.835, "b": 8.744, "c": 10.564, "alpha": 94.72, "beta": 100.66, "gamma": 116.61}, "sites": [["Sr", "2i", 0.0237, 0.3499, 0.368], ["Sr", "2i", 0.1119, 0.7426, 0.9996], ["Sr", "2i", 0.233, 0.1644, 0.6311], ["Sr", "2i", 0.2508, 0.8345, 0.3631], ["Sr", "2i", 0.3692, 0.2568, 0.9999], ["Sr", "2i", 0.4926, 0.6543, 0.6323], ["Ti", "2i", 0.0712, 0.048, 0.1921], ["Ti", "2i", 0.1801, 0.4553, 0.807], ["Ti", "2i", 0.3242, 0.5508, 0.1931], ["Ti", "2i", 0.4181, 0.9457, 0.7823], ["O", "1a", 0, 0, 0], ["O", "2i", 0.054, 0.2032, 0.8076], ["O", "2i", 0.0719, 0.5479, 0.1923], ["O", "2i", 0.1082, 0.4085, 0.613], ["O", "2i", 0.1439, 0.0964, 0.3852], ["O", "2i", 0.187, 0.954, 0.8154], ["O", "2i", 0.1974, 0.299, 0.1922], ["O", "2i", 0.2498, 0.4988, 0], ["O", "2i", 0.3098, 0.7116, 0.8166], ["O", "2i", 0.325, 0.0456, 0.1846], ["O", "2i", 0.3517, 0.9012, 0.6049], ["O", "2i", 0.3979, 0.6009, 0.3871], ["O", "2i", 0.4282, 0.4524, 0.8076], ["O", "2i", 0.4474, 0.8029, 0.184]]}}, "values": {"formation_energy_eV_per_atom": -3.358, "energy_above_hull_meV_per_atom": 7, "band_gap_eV": 0.32, "density_g_per_cm3": 4.94, "volume_Å3_per_atom": 13.35, "magnetic_order": "antiferromagnetic", "kind_of_order_is_decided_in_this_method": true, "net_moment_μB_per_formula_unit": 0.0, "dimensions_of_bonding": 3, "is_polar": false, "nearest_neighbours_Å": {"Ti–O": 1.81, "Sr–O": 2.46}, "neighbours": {"Sr1, Sr3, Sr4 and Sr6": "9 O at 2.46 to 2.88 Å", "Sr2 and Sr5": "11 O at 2.67 to 2.81 Å", "Ti1": "6 O at 1.95 to 2.07 Å [TiO₆ octahedron, angles 87 to 93°]", "Ti2 and Ti3": "6 O at 1.91 to 2.02 Å [TiO₆ octahedron]", "Ti4": "5 O at 1.81 to 1.94 Å [TiO₅ square pyramid]", "O1, O2, O3, O6, O7, O8, O9, O10, O13 and O14": "2 Ti at 1.90 to 2.07 Å (165 to 180° apart) and 4 Sr at 2.56 to 2.81 Å", "O4, O5 and O12": "1 Ti at 1.97 to 1.98 Å and 5 Sr at 2.48 to 2.82 Å", "O11": "1 Ti at 1.81 Å and 5 Sr (1 at 2.46 and 4 at 2.84 to 2.88 Å)"}, "shortest_distances_of_other_pairs_Å": {"Sr–Ti": 3.2, "Sr–Sr": 3.67, "Ti–Ti": 3.91}, "lowest_mixture_of_other_formulas": [{"formula": "Sr3Ti2O7", "space_group": "I4/mmm", "share_of_atoms": 0.766, "formation_energy_eV_per_atom": -3.411, "structure_is_from": "the Materials Project"}, {"formula": "Sr2TiO4", "space_group": "I4/mmm", "share_of_atoms": 0.223, "formation_energy_eV_per_atom": -3.37, "structure_is_from": "the Materials Project"}, {"formula": "Ti", "share_of_atoms": 0.011}], "energy_above_that_mixture_meV_per_atom": 7}, "notes_on_the_results": {"notes": ["Through their 9 O, Sr1, Sr3, Sr4 and Sr6 each share faces with 5 Sr and 4 Ti, edges with 4 Sr, and corners with 8 Sr and 1 Ti. Through their 11 O, Sr2 and Sr5 each share faces with 6 Sr and 6 Ti, edges with 2 Ti, and corners with 11 Sr. Through their 6 O, Ti1 to Ti3 each share faces with 8 Sr, and corners with 1 Sr and 5 Ti (Ti–O–Ti 165 to 180°). Through its 5 O, Ti4 shares faces with 4 Sr, edges with 4 Sr, and corners with 1 Sr and 4 Ti (Ti–O–Ti 165 to 167°).", "The relaxed crystal is itself among the listed phases, one built by analogy with a form of Sr₁₂Fe₈O₂₇.", "The lowest calculated mixture of competing phases rests on the fitted energy of Ti, with which that metal's compounds are usually off by 0.1 eV for each of its atoms, and seldom by over 0.3. Alloys and other metal-rich compounds of Ti are left out in r²SCAN+U, and one of them might lower the mixture.", "Occupations of the d shells' natural orbitals, out of 1 for each spin, with U = 1.4 eV on Ti: Ti1, majority 0.75, 0.27, 0.22, 0.15 × 2 and minority 0.25, 0.21, 0.14, 0.13, 0.10; Ti2, majority 0.29, 0.28, 0.27, 0.18, 0.17 and minority 0.29, 0.28, 0.18, 0.17 × 2; Ti3, majority 0.29, 0.28, 0.27, 0.18, 0.17 and minority 0.29, 0.28, 0.18, 0.17 × 2; Ti4, 0.29, 0.27, 0.22, 0.21, 0.20 in both spins.", "The electrons with a U may settle in several states, and this is the lowest that a search found in this cell.", "Whether the band gap is direct is left open, since the calculated cell, of 94 atoms, is nearly 8 copies of a smaller one, whose bands it folds together."]}, "run_times": {"relaxation_and_ground_state": ["The learned potential PET-MAD, first guess at the structure, which DFT may not use (47 atoms): 14 s on 4 vCPUs (AMD EPYC).", "r²SCAN+U single point, 23 runs: from 11 s (47 atoms, 24 k-points, light settings) to 2.1 min (94 atoms, 40 k-points, spin-polarised) on 16 vCPUs (AMD EPYC), summing to 21 min.", "r²SCAN+U search for the lowest filling of the orbitals (47 atoms, 4 k-points, spin-polarised, light settings): 9.7 min on 4 vCPUs (AMD EPYC).", "r²SCAN+U search for the lowest filling of the orbitals (94 atoms, 4 k-points, spin-polarised, light settings): 61 s on 16 vCPUs (AMD EPYC).", "r²SCAN+U relaxation, 4 runs: from 38 s (47 atoms, 32 k-points, 6 steps) to 5.7 min (47 atoms, 75 k-points, spin-polarised, 14 steps) on 16 vCPUs (AMD EPYC), summing to 10 min.", "r²SCAN+U single point, 4 runs (94 atoms, 12 k-points, spin-polarised, light settings): 2.4 to 2.9 min each on 16 vCPUs (AMD EPYC), summing to 10 min.", "r²SCAN+U single point with band energies, 3 runs (94 atoms, 40 k-points, spin-polarised): from 3.8 min (bands at 30 k-points) to 6.9 min (bands at 85 k-points) on 16 vCPUs (AMD EPYC), summing to 15 min.", "Together these used 16 vCPU-hours."]}}